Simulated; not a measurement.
{"formula": "FePt2Cu", "space_group": "R-3m", "property": "electric field gradients and quadrupole couplings", "method": {"name": "r²SCAN", "program": "dft", "known_error": "These runs use the DFT code's usual PAW data, as the ground state did."}, "notes": ["The gradients are for atoms at rest. Vzz is the tensor's principal value of largest size. A coupling is the size of eQVzz/h, for the isotope's tabulated quadrupole moment Q (Stone, IAEA, INDC(NDS)-0833, 2021).", "Spin–orbit coupling is left out, which can move the gradients at and beside Pt. In our tests it moved some heavy elements' by next to nothing, and Bi's in Bi₂Se₃ by over half.", "We haven't compared a gradient at Pt with measurement, so the known error doesn't cover it.", "The gradients are those of the magnetic state, whose order, uneven filling of the orbitals or slight distortion can give a site a gradient or an asymmetry that the structure's symmetry forbids. Where it makes a site's atoms differ, the largest is given. An NQR line leaves out the hyperfine field of that order, which would split it.", "The remaining notes are on the crystal's structure and ground state.", "r²SCAN puts the magnetic metals Cr, Fe and Co too low in energy beside many of their compounds, so one that has been made can seem unstable, most of all where that element is among its competing phases.", "r²SCAN can give a metal moments that are too large, or that the real one lacks, and can choose the wrong order."], "caution": "Some of these results are doubtful; see the notes after them.", "values": {"sites": {"Fe": {"Vzz_1e21_V_per_m2": -0.95, "asymmetry": 0.0}, "Pt": {"Vzz_1e21_V_per_m2": 8.28, "asymmetry": 0.0, "Vzz_axis": "along c"}, "Cu": {"Vzz_1e21_V_per_m2": -2.24, "asymmetry": 0.0, "isotope": "63Cu", "quadrupole_coupling_size_MHz": 11.9, "highest_NQR_line_MHz": 5.96}}}, "structure": {"cell": {"a": 2.728, "c": 25.696}, "sites": [["Fe", "3a", 0, 0, 0], ["Pt", "6c", 0, 0, 0.2504], ["Cu", "3b", 0, 0, 0.5]], "relaxed_in": "r²SCAN", "starting_structure": "a calculated one from the Alexandria database"}, "ground_state": {"method": "r²SCAN", "program": "dft", "energy_above_hull_meV_per_atom": 125, "magnetic_order": "ferromagnetic"}, "notes_on_the_results": {"notes": ["By Löwdin's projections in the DFT code, Pt's d orbitals hold 9.05 electrons, and dxy + dx²−y² − (dxz + dyz)/2 − dz² is −0.12, with z along the axis of Vzz. These counts move charge from anions to cations, so they compare only between sites with like neighbours, and to about 0.03 electron. A positive imbalance makes Vzz more positive, but uneven p orbitals, which aren't counted, often outweigh it.", "The gradient at Pt is what is left of large parts that cancel.", "At Fe and Cu, a coarser mesh of k-points may change the gradient by up to a quarter, or by 0.04 × 10²¹ V/m² where it is small.", "The remaining notes are on the crystal's structure and ground state.", "The crystal lies 125 meV per atom above another structure of this formula, one from OQMD in space group I4/mmm.", "Another structure of this formula, one from the Materials Project in space group P4/mmm, lies 103 meV per atom below the crystal."]}, "run_times": {"this_property": ["r²SCAN single point with electric field gradients (4 atoms, 21,296 k-points, spin-polarised): 2.4 min on 16 vCPUs (Intel Xeon).", "r²SCAN single point with electric field gradients on a coarser k-mesh as a check (4 atoms, 8,192 k-points, spin-polarised): 60 s on 16 vCPUs (Intel Xeon).", "r²SCAN single point (4 atoms, 5,776 k-points, spin-polarised): 38 s on 16 vCPUs (Intel Xeon).", "Together these used 64 vCPU-minutes."]}}